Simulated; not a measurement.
{"formula": "FeCu3Zn4", "space_group": "P4/mmm", "property": "plasma frequency and Fermi velocity", "method": {"name": "r²SCAN", "program": "The DFT code and BoltzTraP2 26.3.1", "known_error": "In our tests on 28 metals, its plasma frequencies missed the measured ones by 13% in the median and were mostly too high, most of all in the magnets Fe and FeSn, at 1.7 and 2.6 times the measured."}, "notes": ["BoltzTraP2 interpolated the bands from 315 irreducible k-points. The sums over the Fermi surface are at 300 K, without spin–orbit coupling. The plasma frequency is Drude's, unscreened. All electrons are taken to have one mean free path λ, which isn't calculated. Correlations that make electrons heavier are left out.", "These are the figures of the magnetic order that is given, and can change much with that order.", "The remaining notes are on the crystal's structure and ground state.", "r²SCAN puts the magnetic metals Cr, Fe and Co too low in energy beside many of their compounds, so one that has been made can seem unstable, most of all where that element is among its competing phases.", "r²SCAN can give a metal moments that are too large, or that the real one lacks, and can choose the wrong order."], "caution": "The crystal's structure or ground state is in some doubt; see the notes after the results.", "values": {"plasma_frequency_eV": 6.35, "rms_fermi_velocity_1e5_m_per_s": 7.85, "resistivity_times_mean_free_path_1e-16_ohm_m2": 10.2, "lowest_plasma_frequency_eV": 5.5, "highest_plasma_frequency_eV": 6.73, "resistivity_times_mean_free_path_along_best_axis_1e-16_ohm_m2": 9.09, "resistivity_times_mean_free_path_along_worst_axis_1e-16_ohm_m2": 13.4}, "structure": {"cell": {"a": 2.638, "c": 14.35}, "sites": [["Fe", "1a", 0, 0, 0], ["Cu", "1b", 0, 0, 0.5], ["Cu", "2g", 0, 0, 0.2529], ["Zn", "2h", 0.5, 0.5, 0.1287], ["Zn", "2h", 0.5, 0.5, 0.3763]], "relaxed_in": "r²SCAN", "starting_structure": "a calculated one from the Alexandria database"}, "ground_state": {"method": "r²SCAN", "program": "dft", "energy_above_hull_meV_per_atom": 31, "magnetic_order": "antiferromagnetic", "kind_of_order_is_decided_in_this_method": false}, "notes_on_the_results": {"notes": ["The plasma frequency is 6.73 eV in the ab plane and 5.50 along c, with a root mean square of 6.35. On their own k-mesh, these sums have 0.31 states per eV and atom at the Fermi level.", "The resistivity times λ is 9.09 × 10⁻¹⁶ Ω m² in the ab plane and 13.4 along c, with a harmonic mean of 10.2.", "The remaining notes are on the crystal's structure and ground state.", "The magnetic order is undecided, since the lowest states are too close to rank with confidence."]}, "run_times": {"this_property": ["r²SCAN single point with band energies, 5 runs (16 atoms, 450 k-points, spin-polarised): from 34 s (bands at 64 k-points) to 79 s (bands at 320 k-points) on 16 vCPUs (AMD EPYC), summing to 4.5 min.", "BoltzTraP2, band interpolation and Boltzmann transport, 3 runs (16 atoms, 30 bands): from 28 s (64 irreducible k-points) to 37 s (315 irreducible k-points) on 4 vCPUs (Intel Xeon), summing to 1.7 min.", "Together these used 79 vCPU-minutes."]}}